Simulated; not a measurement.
{"property": "how strain changes a hop's barrier", "host": "α-Al2O3", "formula": "Al2O3", "defect": "an interstitial Ag", "symbol": "Ag_i", "method": "Plane-wave PAW DFT, in a supercell of 190 sites with one k-point away from Γ, Gaussian smearing of 0.01 eV and no symmetry, at 0 K and without vibrations, dispersion or spin–orbit coupling. The starts are the lowest form and the highest saddle of the lowest path for long-range travel that a search with elastic bands had found in r²SCAN, without strain and with an older build. r²SCAN relaxed the atoms to 0.005 eV/Å without strain, and to 0.01 at each strain of the series. The saddle, to twice those forces, came from a minimum-mode search that tested its curvature and order once but not its ends, and was mostly followed by relaxations across that mode and our own Newton steps along it. HSE06 and PBEsol each moved the atoms again, without strain. Each method has its own lattice and elastic constants, and its cutoff's middle is 570 eV in r²SCAN, 510 eV in HSE06 and 510 eV in PBEsol. Each relaxed cell was searched for lower electronic states. A strained one starts from the unstrained structure and magnetic order, so another form may come lower under strain. Dipoles come from the stress less the perfect supercell's, averaged over the defect's own symmetry. Charged formation energies have Kumagai and Oba's correction, with r²SCAN's static permittivity and its slope in the strain. Their dipoles take the band edge's own slope, in place of the program's estimated offset. A barrier is a plain difference of energies.", "known_error": "This kind missed its check against measurements. The main methods missed five measured migration volumes, all small, by 93% of their mean size on average. Only one was in a host with a gap, germanium, where r²SCAN has the right sign but over twice the size. No saddle's anisotropy was checked. A migration volume can depend on the supercell's size, mostly in oxides and Ge. In r²SCAN a larger supercell changed 13 of 77 migration volumes by over 10% and 0.5 Å³, with a median of 19% among those. Ten of them were among the 32 in oxides, and two among the five in Ge.", "definitions": "Strain and stress are positive in tension. The conventional cell's a lies along x and its b in the plane of x and y, and tensors are listed as xx, yy, zz, yz, xz and xy. The elastic dipole is minus the formation energy's slope in the strain, with the atoms' chemical potentials fixed. The relaxation volume is that energy's slope in the pressure, where 1 Å³ is 6.24 meV/GPa. It's the crystal's change of volume at a fixed number of sites. An atom's listed neighbours are only its nearest, and may leave out bonds that are over about a tenth longer. A charged defect's values depend on where its electrons go, and have the Fermi level tied to the valence band's top unless they name the conduction band. Where a strain splits either edge, dipoles and slopes take its mean. The barrier is the saddle's energy over the lowest form's, which needn't lie beside it, and leaves out the defect's formation. The migration dipole is the saddle's less the mean over the lowest form's orientations, and a positive migration volume means that pressure raises the barrier. Under biaxial strain the crystal is a film on the named plane with a free face, and under uniaxial stress a bar along the named direction with free sides, both by linear elasticity. Slopes are for the printed orientation under each equivalent plane or direction. The series takes at each sign the one that lowers the energy most, as if the defect could turn, and does so for the form and the saddle separately, so it gives the easiest copy of this hop, which needn't be enough for long-range travel. The barrier's slopes hold only while a strain splits the lowest form's orientations by less than kT.", "notes": ["In its lowest form the added Ag has taken a site of Al, and the atom between the sites is the Al that it ousted.", "Another saddle on the path lay within 0.15 eV of this one, and could become the highest under strain.", "Another form lay within 0.15 eV of the lowest, and could fall below it under strain.", "This charge needn't be the stable one at a given Fermi level.", "Without strain, one such path runs only within one plane, or any equivalent one, and the search found none as low that spreads further."], "host_crystal": {"space_group": "R-3c", "a_b_c_Å": {"r²SCAN": [4.759, 4.759, 12.996], "HSE06": [4.753, 4.753, 12.98], "PBEsol": [4.774, 4.774, 13.014]}, "volume_per_atom_Å3": {"r²SCAN": 8.5, "HSE06": 8.46, "PBEsol": 8.56}, "bulk_modulus_GPa": {"r²SCAN": 255, "HSE06": 258, "PBEsol": 242}, "elastic_constants_in_r²SCAN_GPa": {"C11": 499, "C12": 162, "C13": 119, "C14": 22, "C24": -22, "C33": 503, "C44": 150, "C56": 22, "C66": 168}, "band_gap_eV": {"r²SCAN": 7.15, "HSE06": 8.17, "PBEsol": 6.04}, "gap_under_pressure_meV_per_GPa": {"r²SCAN": 49.6, "HSE06": 51.3, "PBEsol": 49.4}}, "lowest_form": {"charge": 1, "net_spin_μB": 0, "structure_in_r²SCAN": {"point_group_within_0.1_Å": "1", "in_words": "One Ag has 3 O at 2.04 to 2.11 Å and 2 Al at 2.82 to 2.92 Å, and lies 0.54 Å from a site of Al, which in the perfect crystal has 6 neighbours at a mean 1.91 Å. One Al lies between the sites, with 6 O at 1.80 to 1.93 Å and 2 Al at 2.31 to 2.32 Å. The host's other largest moves are O by 0.43 Å, Al by 0.40 Å, O by 0.39 Å and Al by 0.38 Å.", "nearest_atoms_Å": ["Ag 1.22 -0.71 0.40", "Al -1.22 0.71 -0.40", "O -0.86 -0.63 0.76", "O 0.23 0.74 -1.53", "O -0.45 2.01 0.67", "O -2.06 -0.57 -1.46", "O -1.97 2.07 -1.45", "O -2.83 0.82 0.66", "O 2.31 -2.40 0.73", "O 2.01 1.18 0.75", "Al -1.21 0.74 -2.70", "Al -1.26 0.73 1.92", "Al 3.49 -2.00 -0.66"]}, "Bader_charges_and_volumes_in_r²SCAN": "Ag +0.61 e and 13.6 Å³; Al +2.58 e and 2.8 Å³; the perfect host's Al +2.60 e and 3.1 Å³; the perfect host's O -1.73 e and 12.1 Å³", "elastic_dipole_eV": {"r²SCAN": [28.4, 29.4, 49.5, 0.9, 1.2, -1.8], "HSE06": [28.2, 29.2, 49.5, 1.0, 1.3, -1.7], "PBEsol": [25.9, 26.9, 47.0, 0.6, 1.0, -1.5]}, "relaxation_volume_Å3": {"r²SCAN": 22.7, "HSE06": 22.5, "PBEsol": 22.4}, "relaxation_volume_with_the_Fermi_level_at_the_conduction_band_Å3": {"r²SCAN": 30.7, "HSE06": 30.7, "PBEsol": 30.3}}, "saddle": {"charge": 1, "net_spin_μB": 0, "structure_in_r²SCAN": {"point_group_within_0.1_Å": "1", "in_words": "One Ag lies between the sites, with 3 O at 2.04 to 2.12 Å, 3 Al at 2.29 to 2.53 Å, 2 O at 2.32 to 2.44 Å and 2 Al at 2.75 to 2.79 Å. One Al lies between the sites, with 3 O at 1.70 to 1.73 Å. One O has 3 Al at 1.73 to 1.97 Å and 1 Ag at 2.04 Å, and lies 0.53 Å from a site of O, which in the perfect crystal has 4 neighbours at a mean 1.91 Å. A site of Al, which in the perfect crystal has 6 neighbours at a mean 1.91 Å, is empty, with 5 O at 1.97 to 2.05 Å and 1 O at 2.40 Å from its middle. The host's other largest moves are O by 0.51 Å, Al by 0.37 Å and O by 0.32 Å.", "nearest_atoms_Å": ["Ag -1.18 0.74 -0.82", "Al 1.04 -0.22 0.48", "O -0.65 -0.33 0.83", "O 1.75 -1.76 0.34", "O 1.56 1.42 0.35", "Al -1.60 -1.60 1.76", "Al -1.62 1.25 1.47", "O 2.28 -0.18 -1.83", "O -0.02 -1.46 -1.87", "O 0.20 1.39 -2.20", "O -2.63 -0.38 -1.88", "O 2.24 -0.13 2.27", "Al -1.56 1.35 -2.99", "O -0.68 2.62 0.44", "O -3.23 1.27 0.39", "Al -1.61 -1.75 -1.07", "Al 0.86 2.63 -1.05"]}, "Bader_charges_and_volumes_in_r²SCAN": "Ag +0.40 e and 12.8 Å³; Al +2.57 e and 3.5 Å³; O -1.63 e and 10.5 Å³", "elastic_dipole_eV": {"r²SCAN": [22.8, 37.3, 46.8, -1.5, 0.3, 3.9], "HSE06": [22.5, 36.8, 46.3, -1.5, 0.5, 3.8], "PBEsol": [21.0, 34.4, 44.1, -1.2, 0.4, 3.3]}, "relaxation_volume_Å3": {"r²SCAN": 22.6, "HSE06": 22.1, "PBEsol": 22.2}, "relaxation_volume_with_the_Fermi_level_at_the_conduction_band_Å3": {"r²SCAN": 30.5, "HSE06": 30.4, "PBEsol": 30.2}}, "hop": {"largest_moves_between_its_ends": "Al by (0.0, 0.0, 1.5) Å", "barrier_eV": {"r²SCAN": 1.5, "HSE06": 1.56, "PBEsol": 1.19}, "migration_dipole_eV": {"r²SCAN": [-6.1, 8.4, -2.7, -1.5, 0.3, 3.9], "HSE06": [-6.3, 8.1, -3.2, -1.5, 0.5, 3.8], "PBEsol": [-5.4, 7.9, -2.9, -1.2, 0.4, 3.3]}, "migration_volume_Å3": {"r²SCAN": -0.1, "HSE06": -0.4, "PBEsol": -0.1}, "slopes_of_the_barrier": {"meV_per_%_of_biaxial_strain": {"(0 0 1)": {"r²SCAN": -36, "HSE06": -33, "PBEsol": -40}}, "meV_per_%_of_strain_under_uniaxial_stress": {"[1 0 0]": {"r²SCAN": 78, "HSE06": 79, "PBEsol": 71}, "[0 1 0]": {"r²SCAN": -15, "HSE06": -15, "PBEsol": -20}, "[1 1 0]": {"r²SCAN": -101, "HSE06": -98, "PBEsol": -92}}}, "classical_rates_with_an_assumed_prefactor_of_1e13_per_s": {"at_400_°C": {"log10_of_hops_per_s": {"r²SCAN": 1.8, "HSE06": 1.3, "PBEsol": 4.1}, "factor_at_1_GPa_of_pressure": {"r²SCAN": 1.0, "HSE06": 1.0, "PBEsol": 1.0}, "range_of_the_methods_in_decades": 2.8}, "at_1000_°C": {"log10_of_hops_per_s": {"r²SCAN": 7.1, "HSE06": 6.8, "PBEsol": 8.3}, "factor_at_1_GPa_of_pressure": {"r²SCAN": 1.0, "HSE06": 1.0, "PBEsol": 1.0}, "range_of_the_methods_in_decades": 1.5}}}, "agreement_of_the_methods": "Each of the defect's volumes and slopes has 3 methods. Of the 8 that aren't close to zero, they agree on every sign, and their range is a median 5% of the largest size.", "series_in_r²SCAN": {"hydrostatic_pressure": {"volume_change_%": [-1.5, 0.0, 1.5], "pressure_GPa": [3.96, 0.0, -3.71], "lowest_form": {"mean_distance_from_Ag_to_its_3_nearest_O_Å": [2.064, 2.075, 2.086]}, "saddle": {"mean_distance_from_Ag_to_its_3_nearest_O_Å": [2.062, 2.071, 2.079]}, "barrier_eV": [1.493, 1.496, 1.499]}, "biaxial_strain_on_(0 0 1)": {"strain_%": [-2.0, -1.0, 0.0, 1.0, 2.0], "stress_GPa": [-12.97, -6.27, 0.0, 5.85, 11.31], "volume_change_per_unit_strain": 1.53, "lowest_form": {"mean_distance_from_Ag_to_its_3_nearest_O_Å": [2.05, 2.062, 2.075, 2.088, 2.102]}, "saddle": {"mean_distance_from_Ag_to_its_3_nearest_O_Å": [2.057, 2.064, 2.071, 2.077, 2.083]}, "barrier_eV": [1.517, 1.519, 1.496, 1.446, 1.371]}, "uniaxial_stress_along_[1 0 0]_unless_another_is_named": {"strain_%": [-1.0, 0.0, 1.0], "stress_GPa": [-4.31, 0.0, 4.23], "volume_change_per_unit_strain": 0.54, "lowest_form": {"direction": ["[1 1 0]", null, "[0 1 0]"], "mean_distance_from_Ag_to_its_3_nearest_O_Å": [2.073, 2.075, 2.082]}, "saddle": {"direction": ["[1 0 0]", null, "[1 1 0]"], "mean_distance_from_Ag_to_its_3_nearest_O_Å": [2.066, 2.071, 2.073]}, "barrier_eV": [1.434, 1.496, 1.413]}}, "run_times": ["r²SCAN relaxation and search for lower states of the perfect supercell, in the DFT code (190 atoms): 118 s on 8 vCPUs (AMD EPYC).", "r²SCAN relaxation and search for lower states, in the DFT code (191 atoms): 373 s on 8 vCPUs (Intel Xeon).", "r²SCAN relaxations and searches for lower states under strain of the perfect supercell, in the DFT code, 5 runs (190 atoms): 191 to 291 s each on 8 vCPUs (AMD EPYC).", "r²SCAN relaxations and searches for lower states under strain, in the DFT code (191 atoms): 3,158 s on 8 vCPUs (Intel Xeon).", "r²SCAN saddle search and search for lower states, in the DFT code (191 atoms): 448 s on 8 vCPUs (AMD EPYC).", "r²SCAN saddle searches and searches for lower states under strain, in the DFT code (191 atoms): 3,763 s on 8 vCPUs (Intel Xeon).", "HSE06 relaxation and search for lower states of the perfect supercell, in the DFT code (190 atoms): 35 s on one H200.", "HSE06 relaxation and search for lower states, in the DFT code (191 atoms): 1,564 s on 8 vCPUs (Intel Xeon).", "HSE06 saddle search and search for lower states, in the DFT code (191 atoms): 1,713 s on 8 vCPUs (Intel Xeon).", "PBEsol relaxation and search for lower states of the perfect supercell, in the DFT code (190 atoms): 55 s on 8 vCPUs (AMD EPYC).", "PBEsol relaxation and search for lower states, in the DFT code (191 atoms): 83 s on 8 vCPUs (AMD EPYC).", "PBEsol saddle search and search for lower states, in the DFT code (191 atoms): 406 s on 8 vCPUs (Intel Xeon)."]}